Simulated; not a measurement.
{"formula": "Sr3Pd3Zn", "space_group": "Cmcm", "property": "orbital make-up of the electronic states", "method": {"name": "r²SCAN, with Löwdin's projections of the states", "program": "our DFT code", "known_error": "In our tests on 61 crystals, our DFT code and VASP agreed within 0.05 eV on a centre and 1 point on a share nine times in ten, but another choice of orbitals often changes a share by 10 to 60% of itself, and typically moves a centre by 0.1 eV, or by 0.3 for an early metal's d and 0.7 for a metal's p."}, "notes": ["Our DFT code projects the states on free atoms' orbitals, made orthogonal by Löwdin's method, and our own script averages over energy, so counts and shares are approximate.", "A shell's centre is the mean energy of the middle 80% of its filled states, over all its element's atoms, and its marks are the means around their 10% and 90% points. Its count includes its share of the bonds, so a formally empty shell has one too.", "In our tests against measurement (in arXiv:1505.05245 and arXiv:2007.11150), r²SCAN put the d states of Zn and Cd 1.6 to 3.2 eV too high.", "Energies are from the Fermi level, and states are counted down to −12 eV, or −17 for Zn 3d. A shell may have gaps between its marks, so its centre is a mean and needn't be a level. Weight in a distant band can pull a mark far out, and the centre too.", "Densities of states are of both spins, and are converged to about 5%, except beside narrow peaks and in dips. Those at the Fermi level are averaged over about 0.1 eV, so beside a steep edge they take in its tail.", "The empty d shell of Sr is projected on for the shares, and not for the counts.", "The d shell of Sr is wide enough to take in part of the neighbours' states, so its weight at the Fermi level can be too high."], "caution": "Some of these results are doubtful; see the notes after them.", "values": {"filled_shells": {"Pd 4d": {"electrons_per_atom": 9.7, "centre_eV": -2.85, "lower_mark_eV": -3.7, "upper_mark_eV": -1.9}, "Zn 3d": {"electrons_per_atom": 10.0, "centre_eV": -7.3, "lower_mark_eV": -7.4, "upper_mark_eV": -7.2}}, "states_at_the_fermi_level_per_eV_per_atom": 0.42, "mean_states_per_eV_per_atom_in_ranges_from_the_fermi_level": {"−1.5 to 0 eV": 0.33, "−0.3 to 0 eV": 0.4, "0 to 0.3 eV": 0.4, "0 to 1.5 eV": 0.58}, "shares_at_the_fermi_level_percent": {"Sr 4d": 46, "Pd 4d": 14, "the rest": 40}, "states_at_the_fermi_level_per_eV_per_atom_of_its_element": {"Sr 4d": 0.45, "Pd 4d": 0.14, "Zn 3d": 0.008}}, "structure": {"cell": {"a": 4.373, "b": 11.117, "c": 14.421}, "sites": [["Sr", "4c", 0, 0.0061, 0.25], ["Sr", "8f", 0, 0.2848, 0.1045], ["Pd", "4c", 0, 0.7028, 0.25], ["Pd", "8f", 0, 0.4289, 0.5824], ["Zn", "4a", 0, 0, 0]], "relaxed_in": "r²SCAN", "starting_structure": "a guess, made by putting other elements into another crystal's structure, and relaxing or resizing it with learned potentials"}, "ground_state": {"method": "r²SCAN", "program": "our DFT code", "energy_above_hull_meV_per_atom": 0, "magnetic_order": "none"}, "notes_on_the_results": {"notes": ["Within 1.5 eV of the Fermi level the density of states, per eV and atom and averaged over about 0.1 eV, is highest (0.98) at the upper end of that range. Within 1.5 eV of the Fermi level it is lowest (0.20) at −1.30 eV.", "The rest of the states lies in shells that aren't named, such as most elements' outer s, or in no orbital, as between the atoms. At the Fermi level it is so large that the named shells are a poor description. Most metals' empty p shells aren't projected on, so their neighbours' counts and shares take in part of that weight.", "The remaining notes are on the crystal's structure and ground state.", "Learned potentials relaxed some other structures of this formula and put them higher, and DFT didn't calculate them, so one may still be lower."]}, "run_times": {"this_property": ["Our DFT code, r²SCAN single point with density of states, 2 runs (14 atoms, 243 k-points, 1,280-point k-mesh for the density of states): 61 s each on 16 vCPUs (AMD EPYC).", "Of these, the runs added for the analysis of the shells (methods run: r²SCAN) used 16 vCPU-minutes.", "Of these, the runs added for the analysis of the Fermi level (methods run: r²SCAN) used 16 vCPU-minutes.", "A calculation may also rest on runs that weren't added for it."]}}